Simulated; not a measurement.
{"material": "amorphous Zn₀.₈Zr₀.₂O₁.₂ on GaN", "family": "amorphous insulators on GaN and silicon carbide", "design": {"channel": "GaN", "host": "Zn", "guest": "Zr", "share": 0.2, "nitrogen": 0}, "what": "one cell of amorphous Zn₀.₈Zr₀.₂O₁.₂", "formula": "Zn48Zr12O72", "method": "Quenched from the melt with the learned potential PET-MAD, which also gave the vibrations, and relaxed with its cell in r²SCAN (our DFT code). The gap with vibrations is from one snapshot, so its difference from the gap at rest is noisy. A gap is at Γ. It passes over one filled level for every 20 anions, and up to as many empty ones that are spread over fewer than ten atoms. The optical permittivity is from r²SCAN in VASP.", "check_against_measurements": {"summary": "Barriers for holes were compared with 18 photoemission values from three groups, mostly of simple oxides on GaN. A change of insulator within one group's values was 0.63 eV off, against 1.03 eV for predicting no change, but among the metal oxides alone it was hardly better than predicting no change. Barriers for electrons failed the same check (1.6 eV off, no better than no change), and oxynitrides, the interface's own dipole and the other properties are unchecked.", "properties": {"barrier for holes": {"bar": "missed, with an error in a change of 0.63 eV, where 0.5 was allowed and predicting no change gives 1.03", "least_change_taken_as_resolved": "0.65 eV"}}, "failed": {"barrier for electrons": "an error in a change of 1.63 eV, against a bar of 0.50 and 1.60 for predicting no change"}}, "known_limit": "Against 12 measured cases on GaN and SiC, ten of this method's conduction edges were within about 0.8 eV, as often high as low. MgO's was about 3 eV too low, and that of an oxide of Al and Ti 1.5 eV too high. So a change in the barrier for electrons between insulators was no better than predicting none.", "caveats": ["By our own rule, a cell is partly crystallised if its cations' strongest Bragg peak is over half a perfect crystal's. Glassy ones have 0.15 to 0.4 of it, and some lie between.", "The hybrid's gaps of these glasses can miss those of real films by about 2 eV either way. Silica's is 9.9 eV against a measured 8.9 (Afanas'ev and Stesmans, 2000), and MgO's barriers on GaN are 2.3 eV for holes and 0.1 for electrons, against a measured 1.2 and 2.8 (Supardan and colleagues, 2019)."], "quench_ps": 15.0, "partly_crystallised": false, "density_g_cm3": 5.472, "optical_permittivity_zz": 4.184, "gap_ev": {"r2scan": 2.203, "hse06": 3.379, "dielectric_dependent_pbe0": 4.003, "dielectric_dependent_pbe0_with_vibrations": 3.883}, "cations": {"Zn": {"anions_around": 4.062, "median_bond_angstrom": 1.993}, "Zr": {"anions_around": 6.25, "median_bond_angstrom": 2.13}}, "largest_force_left_ev_angstrom": 0.024, "structure_from_learned_potential": {"lattice_angstrom": [[11.743, 0.0, 0.0], [0.0, 11.743, 0.0], [0.0, 0.0, 11.743]], "sites_fractional": [["Zr", 0.4055, 0.9341, 0.0674], ["O", 0.051, 0.9939, 0.5666], ["Zn", 0.3321, 0.3748, 0.0196], ["Zn", 0.0296, 0.8281, 0.2667], ["O", 0.1327, 0.3972, 0.373], ["O", 0.5121, 0.3467, 0.6337], ["Zn", 0.7214, 0.5065, 0.9593], ["O", 0.4124, 0.9135, 0.8939], ["O", 0.8996, 0.4715, 0.7427], ["O", 0.4591, 0.8982, 0.2518], ["Zn", 0.2152, 0.9193, 0.5369], ["Zn", 0.6162, 0.3062, 0.89], ["Zn", 0.1185, 0.722, 0.7388], ["O", 0.3455, 0.5429, 0.0351], ["O", 0.0664, 0.338, 0.6233], ["O", 0.0691, 0.3514, 0.9055], ["Zn", 0.8621, 0.6158, 0.6562], ["Zn", 0.0294, 0.1897, 0.9158], ["O", 0.5151, 0.58, 0.5094], ["O", 0.191, 0.1664, 0.3824], ["Zr", 0.2954, 0.8189, 0.284], ["Zn", 0.1562, 0.2704, 0.5036], ["Zn", 0.1383, 0.7953, 0.9682], ["O", 0.4803, 0.6584, 0.8977], ["Zr", 0.4826, 0.6584, 0.0744], ["Zn", 0.1018, 0.3759, 0.0756], ["Zn", 0.3114, 0.8558, 0.7693], ["O", 0.7118, 0.34, 0.0269], ["O", 0.6672, 0.1527, 0.8818], ["O", 0.3295, 0.7728, 0.1041], ["Zn", 0.172, 0.3105, 0.7596], ["Zn", 0.98, 0.4107, 0.3071], ["O", 0.8117, 0.7363, 0.0395], ["O", 0.2639, 0.5321, 0.5345], ["Zn", 0.6733, 0.1473, 0.0577], ["O", 0.0531, 0.0714, 0.1864], ["O", 0.6425, 0.9092, 0.8028], ["O", 0.2511, 0.7215, 0.8619], ["O", 0.2371, 0.2888, 0.1262], ["Zn", 0.111, 0.5078, 0.5982], ["O", 0.4887, 0.3242, 0.0212], ["O", 0.96, 0.5384, 0.5335], ["O", 0.629, 0.4576, 0.832], ["O", 0.8951, 0.0644, 0.3716], ["O", 0.6018, 0.4215, 0.2879], ["Zr", 0.7189, 0.8525, 0.1125], ["Zn", 0.0723, 0.0509, 0.3556], ["Zn", 0.3663, 0.1091, 0.6091], ["O", 0.9857, 0.3241, 0.1723], ["O", 0.7391, 0.5813, 0.4012], ["Zn", 0.9019, 0.0763, 0.557], ["Zn", 0.0845, 0.0109, 0.7305], ["Zn", 0.9033, 0.6178, 0.4013], ["O", 0.6947, 0.9884, 0.261], ["Zn", 0.5287, 0.7976, 0.8258], ["Zn", 0.196, 0.113, 0.1284], ["Zn", 0.9726, 0.8445, 0.5506], ["O", 0.077, 0.7634, 0.1184], ["O", 0.3781, 0.7632, 0.4257], ["Zr", 0.5938, 0.5073, 0.6735], ["O", 0.4517, 0.8031, 0.6664], ["Zr", 0.9474, 0.6426, 0.0839], ["O", 0.9114, 0.5706, 0.239], ["O", 0.8735, 0.344, 0.4169], ["O", 0.8801, 0.5074, 0.99], ["Zn", 0.9405, 0.8288, 0.8332], ["Zn", 0.5418, 0.7798, 0.3262], ["O", 0.2908, 0.2617, 0.6181], ["O", 0.4388, 0.165, 0.2792], ["O", 0.9075, 0.1597, 0.0029], ["Zn", 0.7166, 0.5956, 0.2368], ["Zn", 0.4336, 0.1725, 0.0049], ["O", 0.1339, 0.1518, 0.8066], ["Zn", 0.2205, 0.5328, 0.375], ["Zn", 0.6557, 0.6817, 0.5038], ["O", 0.6334, 0.5639, 0.0921], ["O", 0.9277, 0.7823, 0.4024], ["O", 0.2787, 0.9812, 0.2009], ["O", 0.3049, 0.3883, 0.849], ["O", 0.8136, 0.9321, 0.5473], ["O", 0.3783, 0.3903, 0.3744], ["Zr", 0.0092, 0.5089, 0.8667], ["Zn", 0.3706, 0.3939, 0.5427], ["O", 0.8834, 0.8954, 0.2128], ["Zn", 0.5456, 0.047, 0.2543], ["O", 0.1036, 0.8864, 0.8372], ["Zn", 0.5932, 0.392, 0.1302], ["Zn", 0.2833, 0.0749, 0.8437], ["O", 0.1502, 0.8922, 0.3662], ["Zn", 0.5163, 0.2847, 0.3473], ["Zn", 0.7513, 0.9145, 0.6919], ["Zr", 0.3307, 0.5708, 0.8519], ["O", 0.8867, 0.9746, 0.7815], ["Zn", 0.2524, 0.3038, 0.2909], ["O", 0.722, 0.4209, 0.591], ["O", 0.5575, 0.8156, 0.0598], ["Zn", 0.3256, 0.0674, 0.3439], ["Zn", 0.6301, 0.2123, 0.5897], ["O", 0.22, 0.7682, 0.6141], ["Zn", 0.5039, 0.9233, 0.5536], ["Zn", 0.8097, 0.0685, 0.8863], ["Zn", 0.4105, 0.3011, 0.7542], ["O", 0.099, 0.539, 0.0427], ["O", 0.267, 0.9993, 0.6959], ["O", 0.7058, 0.764, 0.2651], ["O", 0.8253, 0.204, 0.6173], ["Zn", 0.8564, 0.3153, 0.085], ["Zr", 0.8869, 0.3633, 0.5957], ["O", 0.6234, 0.8404, 0.462], ["Zn", 0.2161, 0.6274, 0.1188], ["O", 0.7009, 0.6478, 0.66], ["O", 0.3594, 0.993, 0.4851], ["O", 0.297, 0.0747, 0.0066], ["O", 0.7709, 0.1954, 0.1934], ["O", 0.2173, 0.657, 0.2796], ["Zn", 0.482, 0.5244, 0.353], ["O", 0.9591, 0.747, 0.6801], ["O", 0.9983, 0.6874, 0.9047], ["O", 0.537, 0.0778, 0.628], ["Zn", 0.7928, 0.2022, 0.3601], ["O", 0.532, 0.0601, 0.0797], ["O", 0.1478, 0.5491, 0.7591], ["Zn", 0.7118, 0.4157, 0.42], ["Zr", 0.3682, 0.6797, 0.5724], ["Zr", 0.8856, 0.0659, 0.1659], ["O", 0.6511, 0.2441, 0.432], ["O", 0.774, 0.9978, 0.0398], ["Zn", 0.5544, 0.0505, 0.8001], ["Zr", 0.783, 0.8941, 0.3744], ["O", 0.4303, 0.1616, 0.8332], ["O", 0.4771, 0.6458, 0.2481], ["O", 0.4183, 0.5605, 0.706]]}, "structure_after_r2scan": {"lattice_angstrom": [[11.78, 0.015, -0.081], [0.015, 11.809, -0.007], [-0.081, -0.007, 11.747]], "sites_fractional": [["Zr", 0.4084, 0.9336, 0.0692], ["O", 0.0561, 0.9836, 0.5693], ["Zn", 0.3329, 0.378, 0.0183], ["Zn", 0.0282, 0.826, 0.2671], ["O", 0.1315, 0.3982, 0.368], ["O", 0.5051, 0.3474, 0.6301], ["Zn", 0.7217, 0.5045, 0.9579], ["O", 0.428, 0.9196, 0.8939], ["O", 0.9025, 0.4745, 0.7421], ["O", 0.4604, 0.8962, 0.2526], ["Zn", 0.2115, 0.9143, 0.5371], ["Zn", 0.6137, 0.3023, 0.8934], ["Zn", 0.1221, 0.7303, 0.7384], ["O", 0.3466, 0.5458, 0.0326], ["O", 0.0753, 0.3511, 0.6209], ["O", 0.0687, 0.3537, 0.904], ["Zn", 0.8621, 0.6163, 0.6566], ["Zn", 0.0241, 0.1942, 0.9115], ["O", 0.5146, 0.578, 0.5096], ["O", 0.1893, 0.1689, 0.3822], ["Zr", 0.2965, 0.8205, 0.2834], ["Zn", 0.155, 0.276, 0.501], ["Zn", 0.1384, 0.7936, 0.9688], ["O", 0.4831, 0.6592, 0.8975], ["Zr", 0.4852, 0.6582, 0.0738], ["Zn", 0.1019, 0.3764, 0.0749], ["Zn", 0.3219, 0.8584, 0.7755], ["O", 0.7123, 0.3427, 0.0264], ["O", 0.6607, 0.148, 0.8872], ["O", 0.331, 0.7746, 0.1037], ["Zn", 0.1679, 0.3136, 0.7596], ["Zn", 0.9758, 0.4099, 0.3052], ["O", 0.811, 0.7365, 0.041], ["O", 0.2636, 0.533, 0.5314], ["Zn", 0.6713, 0.1417, 0.0617], ["O", 0.0547, 0.0722, 0.1817], ["O", 0.6447, 0.9085, 0.7969], ["O", 0.2567, 0.7275, 0.8615], ["O", 0.2385, 0.2889, 0.1231], ["Zn", 0.1127, 0.5183, 0.5997], ["O", 0.4878, 0.3228, 0.0263], ["O", 0.961, 0.5423, 0.5329], ["O", 0.6255, 0.4521, 0.8318], ["O", 0.9005, 0.0664, 0.369], ["O", 0.6019, 0.4181, 0.2901], ["Zr", 0.7206, 0.8518, 0.1153], ["Zn", 0.0764, 0.0507, 0.3496], ["Zn", 0.3552, 0.1036, 0.6092], ["O", 0.9856, 0.3259, 0.1694], ["O", 0.7372, 0.5808, 0.4029], ["Zn", 0.9149, 0.0758, 0.5491], ["Zn", 0.0822, 0.0096, 0.7337], ["Zn", 0.901, 0.6186, 0.401], ["O", 0.6953, 0.9888, 0.2643], ["Zn", 0.5372, 0.7939, 0.8246], ["Zn", 0.1965, 0.1113, 0.1234], ["Zn", 0.9716, 0.8407, 0.552], ["O", 0.0759, 0.762, 0.119], ["O", 0.3825, 0.7626, 0.4238], ["Zr", 0.5954, 0.5031, 0.6723], ["O", 0.4492, 0.8018, 0.667], ["Zr", 0.9468, 0.642, 0.0838], ["O", 0.9074, 0.5715, 0.2385], ["O", 0.8707, 0.3455, 0.415], ["O", 0.8811, 0.5103, 0.9865], ["Zn", 0.9387, 0.8282, 0.8344], ["Zn", 0.5423, 0.777, 0.3284], ["O", 0.2906, 0.2586, 0.6154], ["O", 0.4406, 0.1605, 0.2899], ["O", 0.906, 0.1584, 0.0011], ["Zn", 0.7172, 0.5973, 0.2381], ["Zn", 0.4311, 0.1729, 0.0078], ["O", 0.1299, 0.1542, 0.8039], ["Zn", 0.2165, 0.5341, 0.3721], ["Zn", 0.6541, 0.6803, 0.5057], ["O", 0.6348, 0.5628, 0.0921], ["O", 0.9269, 0.7828, 0.4026], ["O", 0.2818, 0.9825, 0.2011], ["O", 0.3037, 0.3921, 0.8475], ["O", 0.8161, 0.9383, 0.5457], ["O", 0.377, 0.39, 0.3721], ["Zr", 0.0115, 0.5131, 0.8666], ["Zn", 0.3647, 0.3943, 0.54], ["O", 0.8834, 0.8964, 0.2139], ["Zn", 0.5455, 0.0441, 0.2608], ["O", 0.1006, 0.8849, 0.839], ["Zn", 0.5965, 0.394, 0.1305], ["Zn", 0.2792, 0.0824, 0.8429], ["O", 0.151, 0.8919, 0.3612], ["Zn", 0.5163, 0.2861, 0.3443], ["Zn", 0.7532, 0.9217, 0.6889], ["Zr", 0.3312, 0.5733, 0.8491], ["O", 0.8857, 0.9743, 0.7852], ["Zn", 0.2496, 0.3049, 0.2881], ["O", 0.7224, 0.416, 0.593], ["O", 0.5588, 0.8151, 0.0628], ["Zn", 0.3223, 0.0682, 0.3461], ["Zn", 0.5898, 0.2091, 0.5776], ["O", 0.2169, 0.762, 0.6061], ["Zn", 0.5004, 0.9195, 0.5531], ["Zn", 0.8051, 0.0659, 0.888], ["Zn", 0.4048, 0.3021, 0.7523], ["O", 0.0995, 0.5394, 0.0435], ["O", 0.266, 0.9954, 0.7022], ["O", 0.707, 0.7646, 0.2673], ["O", 0.8732, 0.2065, 0.6241], ["Zn", 0.8555, 0.3105, 0.0835], ["Zr", 0.8928, 0.3663, 0.5953], ["O", 0.6249, 0.8392, 0.4649], ["Zn", 0.2181, 0.6286, 0.1167], ["O", 0.6997, 0.6426, 0.6617], ["O", 0.3532, 0.9883, 0.4856], ["O", 0.2974, 0.0706, 0.0047], ["O", 0.7728, 0.1937, 0.1936], ["O", 0.2223, 0.6578, 0.2774], ["Zn", 0.4816, 0.5228, 0.3524], ["O", 0.9582, 0.7469, 0.6825], ["O", 0.9979, 0.6886, 0.9075], ["O", 0.5257, 0.0723, 0.6319], ["Zn", 0.7932, 0.2019, 0.3611], ["O", 0.5291, 0.0615, 0.0864], ["O", 0.1501, 0.5565, 0.7624], ["Zn", 0.7113, 0.4153, 0.4232], ["Zr", 0.3678, 0.6789, 0.5704], ["Zr", 0.8877, 0.0654, 0.1654], ["O", 0.6515, 0.2386, 0.435], ["O", 0.7723, 0.9973, 0.0425], ["Zn", 0.5449, 0.0437, 0.8078], ["Zr", 0.7831, 0.8945, 0.3764], ["O", 0.427, 0.1661, 0.8358], ["O", 0.4828, 0.6431, 0.2469], ["O", 0.4178, 0.5608, 0.7052]]}, "run_times": ["r²SCAN and HSE06 on the channel's crystal in our DFT code (4 atoms): 11 s on 16 vCPUs (Intel Xeon).", "melt, quench and vibrations of the glass with PET-MAD, 6 runs (132 atoms): 3,112 to 4,442 s each on 4 vCPUs (AMD EPYC).", "r²SCAN relaxation of the glass in our DFT code, 6 runs (132 atoms): 168 to 598 s each on 16 vCPUs (AMD EPYC).", "levels of the glass in our DFT code, once with HSE06 and twice with dielectric-dependent PBE0, 6 runs (132 atoms): 470 to 1,193 s each on 16 vCPUs (AMD EPYC, Intel Xeon).", "melt and quench of the insulator on the channel with PET-MAD, 10 runs (309 atoms): 808 to 10,649 s each on 16 vCPUs (AMD EPYC, Intel Xeon).", "r²SCAN relaxation of the stack in our DFT code, 10 runs (399 atoms): 396 to 1,175 s each on 16 vCPUs (AMD EPYC, Intel Xeon)."]}